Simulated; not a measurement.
{"formula": "La6Zn2C", "space_group": "P2_1/c", "property": "relaxed structure and formation energy", "method": {"name": "r²SCAN", "program": "dft", "known_error": "On alloys and other crystals with few anions or none in our tests, it missed measured formation enthalpies by 0.05 eV per atom and volumes by 1.5% on average. Its competing phases and elements may have used any of our builds. Put on one zero, their energies agreed within 0.13 meV per atom in nine of ten, but about one magnetic run in fifty ended in another state."}, "notes": ["The hull is built from a list of measured and predicted phases of these elements, in the same method. Most of those were relaxed by a learned potential and then loosely by DFT, which in a few left the potential's cell as it was.", "The states at the Fermi level are averaged over about 0.1 eV.", "A label such as La1 counts that element's sites, in the structure's order.", "The formation energy is relative to double hcp La, hcp Zn and graphite.", "Our list of phases has no other structure of this formula, so none was compared."], "caution": "Some of these results are doubtful; see the notes after them.", "structure": {"cell": {"a": 6.932, "b": 7.429, "c": 12.608, "beta": 123.69}, "sites": [["La", "4e", 0.1457, 0.2074, 0.4549], ["La", "4e", 0.2492, 0.6922, 0.4495], ["La", "4e", 0.3472, 0.0191, 0.2375], ["Zn", "4e", 0.201, 0.0735, 0.7477], ["C", "2a", 0, 0, 0]], "relaxed_in": "r²SCAN", "before_relaxation": {"source": "a calculated one from the Alexandria database", "space_group": "P2_1/c", "cell": {"a": 6.761, "b": 7.488, "c": 12.564, "beta": 122.43}, "sites": [["La", "4e", 0.1418, 0.2018, 0.4602], ["La", "4e", 0.2693, 0.6799, 0.4557], ["La", "4e", 0.3385, 0.0229, 0.2358], ["Zn", "4e", 0.1833, 0.0834, 0.7444], ["C", "2a", 0, 0, 0]]}}, "values": {"formation_energy_eV_per_atom": -0.203, "energy_above_hull_meV_per_atom": 32, "cohesive_energy_eV_per_atom": 4.0, "band_gap_eV": 0.0, "states_at_fermi_level_per_eV_per_atom": 0.76, "unenhanced_sommerfeld_coefficient_mJ_per_K2_per_mol_of_atoms": 1.8, "density_g_per_cm3": 6.0, "volume_Å3_per_atom": 30.01, "magnetic_order": "ferromagnetic", "kind_of_order_is_decided_in_this_method": false, "net_moment_μB_per_formula_unit": 0.34, "dimensions_of_bonding": 3, "is_polar": false, "nearest_neighbours_Å": {"La–C": 2.58, "La–Zn": 3.09}, "neighbours": {"La1": "1 C at 2.59 Å, 3 Zn (1 at 3.14, 1 at 3.28 and 1 at 3.63 Å) and 8 La at 3.63 to 3.96 Å", "La2": "1 C at 2.58 Å, 3 Zn (1 at 3.09, 1 at 3.22 and 1 at 3.71 Å) and 8 La at 3.63 to 3.97 Å", "La3": "1 C at 2.60 Å, 2 Zn at 3.11 and 3.22 Å and 8 La at 3.64 to 3.97 Å [1 more Zn at 3.97 Å]", "Zn": "8 La at 3.09 to 3.71 Å", "C": "6 La (2 at 2.58, 2 at 2.59 and 2 at 2.60 Å) [CLa₆ octahedron]"}, "lowest_mixture_of_other_formulas": [{"formula": "La2Zn", "space_group": "I4/mmm", "share_of_atoms": 0.667, "formation_energy_eV_per_atom": -0.242, "structure_is_by_analogy": true}, {"formula": "La2C", "space_group": "R-3m", "share_of_atoms": 0.333, "formation_energy_eV_per_atom": -0.223, "structure_is_by_analogy": true}], "energy_above_that_mixture_meV_per_atom": 32}, "notes_on_the_results": {"notes": ["DFT reaches this structure both by itself and after a learned potential has taken the relaxation's first steps. No distortion of lower symmetry was looked for, except any that an order of spins or orbitals brings, so the crystal may be unstable against one.", "Its moments are too faint for the states to be ranked, so the kind of order isn't decided.", "DFT often gives a metal weak moments that the real one lacks, so this one's may not be real."]}, "run_times": {"relaxation_and_ground_state": ["The learned potential PET-MAD, first guess at the structure, which DFT may not use (18 atoms): 12 s on 4 vCPUs (AMD EPYC).", "r²SCAN single point, 2 runs (18 atoms, 24 k-points, spin-polarised): 99 s to 2.3 min each on 4 vCPUs (AMD EPYC).", "r²SCAN single point, 9 runs (18 atoms): from 11 s (75 k-points, light settings) to 2.9 min (75 k-points, spin-polarised, light settings) on 16 vCPUs (AMD EPYC), summing to 11 min.", "r²SCAN relaxation, 3 runs (18 atoms): from 10 s (36 k-points, 5 steps) to 3.1 min (72 k-points, spin-polarised, 7 steps) on 16 vCPUs (AMD EPYC), summing to 6.2 min.", "r²SCAN single point with band energies (18 atoms, 168 k-points, bands at 159 k-points, spin-polarised): 3.3 min on 16 vCPUs (AMD EPYC).", "Together these used 5.9 vCPU-hours."]}}